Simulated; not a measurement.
{"formula": "PdAlF6", "space_group": "P-1", "property": "magnetic ground state among collinear orders", "method": {"name": "r²SCAN", "program": "dft", "known_error": "On insulators without a U in our tests, it told rightly whether a magnet has a net moment or is an antiferromagnet in 124 of 135, missed measured ordered moments by 0.4 μB on average, and gave an order to 9 of 22 that really have none. Its competing phases and elements may have used any of our builds. Put on one zero, their energies agreed within 0.13 meV per atom in nine of ten, but about one magnetic run in fifty ended in another state."}, "notes": ["The moments are spins alone, and a site's is that within a sphere whose radius is about 0.4 of its atom's shortest bond.", "A label such as F3 counts that element's sites, in the structure's order."], "caution": "Some of these results are doubtful; see the notes after them.", "values": {"magnetic_order": "antiferromagnetic", "kind_of_order_is_decided_in_this_method": false, "net_moment_μB_per_formula_unit": 0.0, "site_moments_μB": {"Pd": [0.65, -0.65], "F3": [0.1, -0.1]}, "list_of_orders": [{"order": "the ground state's order (spins opposed in all of the Pd–Pd pairs at 4.84 Å, none at 4.89 Å and all at 5.19 Å)", "energy_meV_per_magnetic_atom": -0.4}, {"order": "spins opposed in all of the Pd–Pd pairs at 4.84 Å, all at 4.89 Å and none at 5.19 Å", "energy_meV_per_magnetic_atom": -0.4}, {"order": "spins opposed in none of the Pd–Pd pairs at 4.84 Å, none at 4.89 Å and all at 5.19 Å", "energy_meV_per_magnetic_atom": -0.3}, {"order": "spins opposed in none of the Pd–Pd pairs at 4.84 Å, all at 4.89 Å and all at 5.19 Å", "energy_meV_per_magnetic_atom": -0.1}, {"order": "parallel spins", "energy_meV_per_magnetic_atom": 0}]}, "structure": {"cell": {"a": 4.837, "b": 4.889, "c": 5.19, "alpha": 62.76, "beta": 89.71, "gamma": 61.13}, "sites": [["Pd", "1a", 0, 0, 0], ["Al", "1f", 0.5, 0, 0.5], ["F", "2i", 0.1251, 0.1398, 0.2571], ["F", "2i", 0.2571, 0.1453, 0.7368], ["F", "2i", 0.4195, 0.4438, 0.2759]], "relaxed_in": "r²SCAN", "starting_structure": "a calculated one from the Alexandria database"}, "ground_state": {"method": "r²SCAN", "program": "dft", "energy_above_hull_meV_per_atom": 74}, "notes_on_the_results": {"notes": ["By their coarse meshes of k-points, the list's energies can be several meV off.", "The lowest orders that were compared lie within 1 meV per magnetic atom of each other, so in this method the crystal would order only below about 10 K, if at all, unless other pairs of spins couple more strongly.", "The magnetic order is undecided, since the lowest states are too close to rank with confidence. One of them has a net moment of 1.0 μB per formula unit, and the values are for another. Spins are opposed in all of the Pd–Pd pairs at 4.84 Å and in none at 4.89 Å. The spins form alternating (1 0 −1) layers, 3.5 Å apart.", "This is the lowest state found from nine collinear starts. The list's distances and energies, per Pd, are from rougher runs with fewer k-points, on the structure relaxed from parallel spins. With the full k-points, and relaxed only where that promised a gain, this state lies 0.4 meV per Pd below parallel spins. Relaxing this order promised next to no gain, so its structure is the one to which the parallel start relaxed. The gap depends on the order: in r²SCAN and on the same k-points, another state, with a net moment of 1.0 μB per formula unit, has a gap that is 0.14 eV narrower. The list leaves out further states, from 0.0 up.", "Without a U, the gap in r²SCAN of a compound with moments on an open d shell can be several times too narrow."]}}